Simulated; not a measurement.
{"formula": "BaPt2", "space_group": "Fd-3m", "property": "electron–phonon coupling and superconductivity", "method": {"name": "Harmonic phonons and their coupling to the electrons by linear response in PBEsol, with spin–orbit coupling, and then the isotropic Eliashberg equations, with an assumed μ* of 0.13, the conventional value (arXiv:cond-mat/9604124), which we take at the phonons' root mean square energy", "program": "dft", "known_error": "In our tests on 11 heavy superconductors it gave 0.4 to 3.4 times the measured transition temperatures, and typically 0.8 times."}, "notes": ["The mesh of phonons stands for a supercell 11 Å wide. The electrons' smearing of 0.4 eV, with which the phonons were calculated, can hide a weak charge-density wave. For the sums over the Fermi surface, the phonons and their coupling were interpolated onto a much denser mesh.", "The anisotropic transition temperature is from equations that let the gap vary over the Fermi surface, and follow the density of states away from the Fermi level.", "A transition temperature of zero means that none was found down to 0.1 K.", "It's in PBEsol since the DFT code's linear response in r²SCAN doesn't take spin–orbit coupling."], "caution": "Some of these results are doubtful; see the notes after them.", "values": {"electron_phonon_coupling_lambda": 0.34, "lambda_by_the_element_that_moves": {"Ba": 0.1, "Pt": 0.24}, "three_lowest_branches_share_of_lambda_percent": 30, "most_strongly_coupled_share_of_the_zone_that_gives_half_of_lambda_percent": 44, "superconducting_temperature_K": 0.0, "superconducting_temperature_at_other_mu_star_K": {"0.10": 0.15, "0.16": 0}, "superconducting_temperature_anisotropic_K": 0.11, "sommerfeld_coefficient_with_phonon_enhancement_mJ_per_K2_per_mol_of_formula_units": 4.8, "states_of_both_spins_at_fermi_level_per_eV_per_atom": 0.51, "plasma_energy_eV": 3.5, "root_mean_square_fermi_speed_1e6_m_per_s": 0.44, "coupling_weighted_logarithmic_mean_phonon_energy_meV": 10, "coupling_weighted_root_mean_square_phonon_energy_meV": 11, "lambda_times_mean_square_phonon_energy_meV2": 41, "phonon_energy_below_which_half_of_lambda_lies_meV": 11, "highest_phonon_energy_meV": 21}, "structure": {"origin_choice": 2, "cell": {"a": 7.99}, "sites": [["Ba", "8a", 0.125, 0.125, 0.125], ["Pt", "16d", 0.5, 0.5, 0.5]], "relaxed_in": "r²SCAN", "starting_structure": "a calculated one from the Materials Project"}, "ground_state": {"method": "r²SCAN", "program": "dft", "energy_above_hull_meV_per_atom": 0, "magnetic_order": "none"}, "notes_on_the_results": {"notes": ["The values aren't for the structure given, but for the one to which it relaxes again in PBEsol without spin–orbit coupling, where its volume is 3.5% smaller.", "With an eighth of the points on the mesh for the Fermi surface, λ comes out within 1%. The full mesh's density of states is within 3% of the converged one. The phonons' own mesh wasn't refined."]}, "run_times": {"this_property": ["PBEsol single point, 2 runs (6 atoms): 5 s (4×4×4 k-mesh) and 6 s (9×9×9 k-mesh) on 4 vCPUs (AMD EPYC).", "PBEsol relaxation (6 atoms, 7×7×7 k-mesh, 4 steps): 9 s on 4 vCPUs (AMD EPYC).", "PBEsol+SOC DFPT electron–phonon coupling with its ground state, Boltzmann resistivity and Eliashberg equations (6 atoms, 6×6×6 k-mesh, 2×2×2 q-mesh, 16×16×16 fine k- and q-mesh): 61 min on 60 vCPUs (Intel Xeon).", "Together these used 61 vCPU-hours."]}}